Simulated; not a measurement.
{"formula": "NaTiGe(PO4)3", "space_group": "R-3", "property": "refractive index and optical absorption", "method": {"name": "r²SCAN by independent particles, moved to HSE06's gap, without excitons, local fields, phonons or spin–orbit coupling", "program": "dft", "known_error": "In our tests on 54 crystals with direct gaps over 1.2 eV, it missed the refractive index measured below the gap by 3% on average, while Abbe numbers were about a quarter too high, and absorption near the edge was often only half the measured."}, "notes": ["The onsets share the error of HSE06's gap. In our tests on 35 oxides of early transition metals to which it gave over 4 eV, HSE06's gap was always wider than the measured one, mostly an edge of absorption, by 1.0 eV on average.", "Coordinates of k are in the reciprocal axes of the conventional cell.", "The remaining notes are on the crystal's structure and ground state.", "In a wide-gap oxide of Ti, V, Nb, Ta, Mo or W, the gap in r²SCAN is typically 0 to 15% below the measured edge of absorption, by our tests."], "structure": {"cell": {"a": 8.274, "c": 21.791}, "sites": [["Na", "3a", 0, 0, 0], ["Na", "3b", 0, 0, 0.5], ["Ti", "6c", 0, 0, 0.144], ["Ge", "6c", 0, 0, 0.3526], ["P", "18f", 0.0037, 0.2889, 0.2526], ["O", "18f", 0.0159, 0.1981, 0.1929], ["O", "18f", 0.0126, 0.8239, 0.0867], ["O", "18f", 0.0597, 0.8483, 0.6934], ["O", "18f", 0.0679, 0.8643, 0.4062]], "relaxed_in": "r²SCAN", "starting_structure": "a calculated one from the Open Quantum Materials Database"}, "values": {"refractive_index_at_long_wavelengths": 1.73, "electronic_permittivity": 2.98, "refractive_index_at_589_nm": 1.76, "refractive_index_at_589_nm_by_polarisation": {"across c": 1.75, "along c": 1.77}, "birefringence_at_long_wavelengths": 0.015, "birefringence_at_589_nm": 0.015, "abbe_number": 33, "onset_of_direct_absorption_at_1_per_μm_eV": 4.93, "onset_above_band_gap_eV": 0.01, "onset_of_direct_absorption_at_10_per_μm_eV": 5.01, "direct_absorption_at_589_nm_per_μm": 0, "efficiency_of_an_ideal_solar_cell_0.5_μm_thick_by_direct_absorption_percent": 0.0}, "ground_state": {"method": "r²SCAN", "program": "dft", "energy_above_hull_meV_per_atom": 2, "magnetic_order": "none"}, "notes_on_the_results": {"notes": ["Every transition is moved up by 1.33 eV, which makes the least direct gap 4.93 eV, as in HSE06. That is also its band gap, to within 0.02 eV.", "The transition across r²SCAN's least direct gap, at the zone-boundary point k = (0, 0.5, 1), is forbidden or nearly so: its Kane energy 2|p|²/m is under 0.01 eV. No transition at that point up to 3.0 eV higher has a mean Kane energy of 1 eV. But absorption is strong just above that gap, so the transition across the least direct gap doesn't describe the edge.", "Up to 12 eV, the mean ε₂, smoothed by 0.1 eV, has peaks of 3.0 at 5.5 eV, 1.5 at 7.5 eV and 1.9 at 9.0 eV."]}, "run_times": {"this_property": ["HSE06 single point with band energies (36 atoms, 16 k-points, bands at 3 k-points): 27 s on 16 vCPUs (AMD EPYC).", "r²SCAN single point with independent-particle optics (36 atoms, 50 k-points, 230 bands, k·p interpolation between the k-points): 30 s on 16 vCPUs (Intel Xeon).", "r²SCAN single point with independent-particle optics (36 atoms, 50 k-points, 1 k-point for the optics, 69 empty bands): 16 s on 16 vCPUs (Intel Xeon).", "Together these used 19 vCPU-minutes."]}}